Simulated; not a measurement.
{"formula": "ZrPtAuIn", "space_group": "F-43m", "property": "Bader charges", "method": {"name": "r²SCAN, with Bader's analysis of the density", "program": "our DFT code", "known_error": "In our tests on over 100 crystals, our DFT code's and VASP's mean charges of an element differed by 0.01 e in the median, and by about 0.3 e at most, in perchlorates, where our DFT code's match a calculation with all the electrons."}, "notes": ["A Bader charge is not an oxidation state: in a salt it's usually smaller, and in an alloy it also counts how the atoms share the space.", "Our own script averages the atoms' charges, and gives any maximum of the density on a bond between two like atoms of a non-metal or metalloid to those atoms.", "Electrons between the atoms, as in an electride, count as an atom's unless the density has a maximum there.", "The values leave out spin–orbit coupling."], "structure": {"cell": {"a": 6.688}, "sites": [["Zr", "4a", 0, 0, 0], ["Pt", "4c", 0.25, 0.25, 0.25], ["Au", "4d", 0.75, 0.75, 0.75], ["In", "4b", 0.5, 0.5, 0.5]], "relaxed_in": "r²SCAN", "starting_structure": "a calculated one from the Alexandria database"}, "values": {"mean_charges_e": {"Zr": 1.79, "Pt": -1.38, "Au": -1.01, "In": 0.61}, "mean_basin_volumes_Å3": {"Zr": 13.4, "Pt": 23.2, "Au": 21.8, "In": 16.4}}, "ground_state": {"method": "r²SCAN", "program": "our DFT code", "energy_above_hull_meV_per_atom": 75, "magnetic_order": "none"}, "run_times": {"this_property": ["Our DFT code, r²SCAN single point with Bader charges (4 atoms, 14×14×14 k-mesh): 13 s on 4 vCPUs (AMD EPYC)."]}}